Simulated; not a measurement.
{"formula": "CoV2Se4", "space_group": "C2/m", "property": "effective masses", "method": {"name": "r²SCAN without spin–orbit coupling or phonons, as the bare bands' conductivity masses, averaged over each edge's carriers at 300 K", "program": "The DFT code and BoltzTraP2 26.3.1", "known_error": "We have no test on magnets, whose masses depend strongly on the functional."}, "notes": ["A carrier's mass is the harmonic mean over directions.", "The distance to the next band is the least at one k-point, among the states within 0.1 eV of the edge.", "The moments are held in their order, which a real crystal may have lost at 300 K. Another order, even of nearly the same energy, can halve or double a heavy mass.", "The remaining notes are on the crystal's structure and ground state.", "r²SCAN's large moments can open a gap in a chalcogenide or pnictide of Fe, Co or Ni that is really a metal, as FeSe is, though a real gap may also be over twice as wide.", "r²SCAN can choose the wrong magnetic order, or give one to a crystal that really has none."], "caution": "Some of these results are doubtful; see the notes after them.", "structure": {"cell": {"a": 13.132, "b": 3.644, "c": 6.22, "beta": 117.33}, "sites": [["Co", "2a", 0, 0, 0], ["V", "4i", 0.2549, 0, 0.2925], ["Se", "4i", 0.115, 0, 0.4517], ["Se", "4i", 0.3646, 0, 0.0248]], "relaxed_in": "r²SCAN", "starting_structure": "a calculated one from the Materials Project"}, "values": {"electron_mass_mₑ": 1.9, "electron_masses_by_direction_mₑ": {"along b": 1.4, "at 4° from a": 2.1, "at 4° from the normal to the ab plane": 2.8}, "electron_density_of_states_mass_mₑ": 1.5, "effective_density_of_conduction_states_at_300_K_per_cm3": 4.8e+19, "distance_to_the_next_conduction_band_of_its_spin_eV": 0.0, "hole_mass_mₑ": 0.71, "hole_masses_by_direction_mₑ": {"along b": 0.53, "at 3° from c": 0.58, "at 3° from the normal to the bc plane": 1.6}, "hole_density_of_states_mass_mₑ": 0.79, "effective_density_of_valence_states_at_300_K_per_cm3": 1.8e+19, "distance_to_the_next_valence_band_of_its_spin_eV": 0.1}, "ground_state": {"method": "r²SCAN", "program": "dft", "energy_above_hull_meV_per_atom": 19, "magnetic_order": "antiferromagnetic", "kind_of_order_is_decided_in_this_method": false}, "notes_on_the_results": {"notes": ["HSE06 puts a band edge in another valley, so the masses may differ from these.", "The gap of these bands, 0.12 eV, is well under HSE06's, 0.95, but HSE06 can overstate the gaps of such compounds, so either may be the nearer.", "The real crystal may be a metal, without these band edges.", "The magnetic cell is twice as large as the crystal's primitive cell. That folds the bands, so the next band can be the same one, brought from another wavevector.", "The remaining notes are on the crystal's structure and ground state.", "The magnetic order is undecided, since the lowest states are too close to rank with confidence."]}, "run_times": {"this_property": ["r²SCAN single point with band energies, 6 runs (14 atoms, 384 k-points, spin-polarised): from 2.7 min (bands at 60 k-points) to 3.6 min (bands at 276 k-points) on 16 vCPUs, summing to 19 min.", "BoltzTraP2, band interpolation and Boltzmann transport (14 atoms, 12 bands, 630 irreducible k-points): 39 s on 4 vCPUs (AMD EPYC).", "Together these used 5.2 vCPU-hours."]}}